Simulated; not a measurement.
{"formula": "CuSn4", "space_group": "P4/mmm", "property": "relaxed structure and formation energy", "method": {"name": "r²SCAN", "program": "dft", "known_error": "On alloys and other crystals with few anions or none in our tests, it missed measured formation enthalpies by 0.05 eV per atom and volumes by 1.5% on average. Its competing phases and elements may have used any of our builds. Put on one zero, their energies agreed within 0.13 meV per atom in nine of ten, but about one magnetic run in fifty ended in another state."}, "notes": ["The values with spin–orbit coupling rest on a further run, with no atom moved. All the others leave it out.", "The hull is built from a list of measured and predicted phases of these elements, in the same method. Most of those were relaxed by a learned potential and then loosely by DFT, which in a few left the potential's cell as it was.", "In our tests the cohesive energies of 22 transition metals missed by 0.4 eV per atom on average, and a compound carries its elements' errors in proportion.", "The states at the Fermi level are averaged over about 0.1 eV.", "The formation energy is relative to fcc Cu and grey Sn.", "r²SCAN puts grey tin, the reference for Sn, about 0.1 eV per atom too far below white tin, the metal (against the real difference in Mehl et al., arXiv:2010.07168). So a metal's formation energy can be about 0.1 eV too high for each Sn atom, as our fit to measured intermetallics also finds, with a wide scatter. That changes its energy above the hull only where elemental Sn is a competing phase."], "structure": {"cell": {"a": 4.418, "c": 6.374}, "sites": [["Cu", "1a", 0, 0, 0], ["Sn", "4i", 0, 0.5, 0.2618]], "relaxed_in": "r²SCAN", "before_relaxation": {"source": "a calculated one from the Alexandria database", "space_group": "P4/nbm", "origin_choice": 2, "cell": {"a": 6.414, "c": 5.996}, "sites": [["Cu", "2a", 0.25, 0.25, 0], ["Sn", "8m", 0.0683, 0.9317, 0.2609]]}}, "values": {"formation_energy_eV_per_atom": 0.129, "energy_above_hull_meV_per_atom": 129, "cohesive_energy_eV_per_atom": 3.26, "band_gap_eV": 0.0, "states_at_fermi_level_per_eV_per_atom": 0.48, "unenhanced_sommerfeld_coefficient_mJ_per_K2_per_mol_of_atoms": 1.14, "density_g_per_cm3": 7.19, "volume_Å3_per_atom": 24.88, "magnetic_order": "none", "formation_energy_with_spin_orbit_eV_per_atom": 0.131, "band_gap_with_spin_orbit_eV": 0.0, "states_at_fermi_level_with_spin_orbit_per_eV_per_atom": 0.45, "dimensions_of_bonding": 3, "is_polar": false, "nearest_neighbours_Å": {"Cu–Sn": 2.77}, "neighbours": {"Cu": "8 Sn at 2.77 Å [cube]", "Sn": "2 Cu at 2.77 Å and 6 Sn (1 at 3.04, 4 at 3.12 and 1 at 3.34 Å)"}, "lowest_mixture_of_other_formulas": [{"formula": "Sn", "share_of_atoms": 0.8}, {"formula": "Cu", "share_of_atoms": 0.2}], "energy_above_that_mixture_meV_per_atom": 129}, "notes_on_the_results": {"notes": ["DFT reaches this structure both by itself and after a learned potential has taken the relaxation's first steps. No distortion of lower symmetry was looked for, except any that an order of spins or orbitals brings, so the crystal may be unstable against one.", "The crystal's relaxation began in space group P4/nbm with 10 atoms in the primitive cell, and ended within 0.03 Å of the higher symmetry of space group P4/mmm.", "Another structure of this formula, one built by analogy in space group I4/mmm, lies 1 meV per atom above the crystal, which counts as a tie, and has nearly the same volume.", "No moments survive from a start with parallel spins."]}, "run_times": {"relaxation_and_ground_state": ["The learned potential PET-MAD, first guess at the structure, which DFT may not use (10 atoms): 17 s on 4 vCPUs (Intel Xeon).", "r²SCAN single point, 8 runs: from 11 s (5 atoms, 720 k-points) to 21 s (10 atoms, 36 k-points, spin-polarised) on 4 vCPUs (Intel Xeon), summing to 2.1 min.", "r²SCAN relaxation, 4 runs (10 atoms): from 5 s (360 k-points, 4 steps) to 21 s (150 k-points, 6 steps) on 16 vCPUs, summing to 60 s.", "r²SCAN relaxation, 3 runs (4 steps): from 11 s (10 atoms, 54 k-points) to 31 s (5 atoms, 720 k-points) on 4 vCPUs (Intel Xeon), summing to 60 s.", "r²SCAN single point with band energies (5 atoms, 384 k-points, bands at 186 k-points): 27 s on 4 vCPUs (Intel Xeon).", "r²SCAN single point with density of states (5 atoms, 245 k-points, 1,960-point k-mesh for the density of states): 22 s on 4 vCPUs (Intel Xeon).", "r²SCAN+SOC single point with density of states (5 atoms, 245 k-points, 1,960-point k-mesh for the density of states): 16 s on 16 vCPUs (Intel Xeon).", "Together these used 37 vCPU-minutes."]}}